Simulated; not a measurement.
{"formula": "NaBa3TaO6", "space_group": "R-3c", "property": "band gap", "method": {"name": "HSE06, without phonons or spin–orbit coupling, but for the values that name the coupling", "program": "dft"}, "notes": ["The change that spin–orbit coupling makes to the gap is from HSE06 made self-consistent with it.", "Coordinates of k are in the reciprocal axes of the conventional cell."], "structure": {"cell": {"a": 10.296, "c": 11.936}, "sites": [["Na", "6a", 0, 0, 0.25], ["Ba", "18e", 0.3513, 0, 0.25], ["Ta", "6b", 0, 0, 0], ["O", "36f", 0.0202, 0.1683, 0.4021]], "relaxed_in": "r²SCAN", "starting_structure": "a calculated one from the Materials Project"}, "values": {"band_gap_eV": 4.93, "gap_type": "direct", "valence_top_at": "zone-boundary point k = (0.5, 0.5, 0)", "conduction_bottom_at": "zone-boundary point k = (0.5, 0.5, 0)", "least_direct_gap_eV": 4.93, "band_gap_with_spin_orbit_eV": 4.93, "least_direct_gap_with_spin_orbit_eV": 4.93}, "ground_state": {"method": "r²SCAN", "program": "dft", "energy_above_hull_meV_per_atom": 0, "band_gap_eV": 3.9, "band_gap_with_spin_orbit_eV": 3.9, "magnetic_order": "none"}, "notes_on_the_results": {"on_the_method": {"known_error": "In our tests on 35 oxides of early transition metals to which it gave over 4 eV, HSE06's gap was always wider than the measured one, mostly an edge of absorption, by 1.0 eV on average."}}, "run_times": {"this_property": ["HSE06 single point with band energies, 2 runs (22 atoms, 3×3×3 k-mesh): 28 s (bands at 1 k-point) and 37 s (bands at 3 k-points) on 16 vCPUs (AMD EPYC).", "HSE06+SOC single point with band energies (22 atoms, 3×3×3 k-mesh, bands at 1 k-point): 9.2 min on 16 vCPUs (Intel Xeon).", "Together these used 2.7 vCPU-hours."]}}